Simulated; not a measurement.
{"formula": "SrNbAsO6", "space_group": "P312", "property": "Raman spectrum", "method": {"name": "harmonic modes at Γ, from force constants, Born charges and Raman tensors by perturbation theory in r²SCAN, with Placzek's formula for a powder's areas at 532 nm and 300 K, off resonance", "program": "The DFT code, with our own scripts for the modes, their symmetries and their areas", "known_error": "In our tests on 40 insulators, half of 110 measured Raman lines were met within 1.4%, and nine in ten within 7%; the line of largest area was the one that is measured strongest in 8 of 10 crystals (whose spectra we took from memory), and no efficiency was set against a measured one."}, "notes": ["Strongest means of largest area. Widths aren't calculated, and a narrow line may stand taller.", "Only a few kinds of bond are examined in naming a mode's motion, so it may also stretch others.", "Polar modes are given at their transverse frequencies, with only the Raman area that is scattered within about 15 cm⁻¹ of those. Their longitudinal and oblique waves scatter at other frequencies, and are left out of the lines, the total and the shares.", "Stability away from Γ wasn't calculated.", "The remaining notes are on the crystal's structure and ground state.", "The gap in r²SCAN is typically 20 to 30% too narrow, by our tests."], "caution": "Some of these results are doubtful; see the notes after them.", "values": {"lines_allowed_by_symmetry": 11, "strongest_line_cm-1": 671, "strongest_line_percent_of_area": 43, "strongest_line_efficiency_1e-9_per_cm_per_sr": 320, "total_efficiency_1e-9_per_cm_per_sr": 740, "lines": [{"frequency_cm-1": 127, "symmetry": "E", "area_percent_of_strongest": 3, "kinetic_energy_and_motion": "Sr 75%"}, {"frequency_cm-1": 218, "symmetry": "E", "area_percent_of_strongest": 19, "kinetic_energy_and_motion": "O 97%"}, {"frequency_cm-1": 291, "symmetry": "E", "area_percent_of_strongest": 11, "kinetic_energy_and_motion": "O 63%, Nb 36%"}, {"frequency_cm-1": 316, "symmetry": "A1", "area_percent_of_strongest": 11, "kinetic_energy_and_motion": "O 100%"}, {"frequency_cm-1": 361, "symmetry": "E", "area_percent_of_strongest": 25, "kinetic_energy_and_motion": "As 59%, O 26%"}, {"frequency_cm-1": 465, "symmetry": "E", "area_percent_of_strongest": 17, "kinetic_energy_and_motion": "O 93%"}, {"frequency_cm-1": 482, "symmetry": "E", "area_percent_of_strongest": 8, "kinetic_energy_and_motion": "O 93%; stretches As–O"}, {"frequency_cm-1": 555, "symmetry": "E", "area_percent_of_strongest": 2, "kinetic_energy_and_motion": "O 97%"}, {"frequency_cm-1": 663, "symmetry": "E", "area_percent_of_strongest": 9, "kinetic_energy_and_motion": "O 93%"}, {"frequency_cm-1": 671, "symmetry": "A1", "area_percent_of_strongest": 100, "kinetic_energy_and_motion": "O 100%; stretches As–O"}, {"frequency_cm-1": 747, "symmetry": "A1", "area_percent_of_strongest": 25, "kinetic_energy_and_motion": "O 100%"}], "optical_modes_by_where_symmetry_allows_them": {"Raman": "3A1", "infrared": "5A2", "Raman and infrared": "8E"}, "mean_electronic_permittivity": 3.79}, "structure": {"cell": {"a": 5.134, "c": 5.333}, "sites": [["Sr", "1a", 0, 0, 0], ["Nb", "1d", "1/3", "2/3", 0.5], ["As", "1f", "2/3", "1/3", 0.5], ["O", "6l", 0.3944, 0.0215, 0.3022]], "relaxed_in": "r²SCAN", "starting_structure": "a calculated one from the Alexandria database"}, "ground_state": {"method": "r²SCAN", "program": "dft", "energy_above_hull_meV_per_atom": 71, "magnetic_order": "none"}, "notes_on_the_results": {"notes": ["In the vibration at 671 cm⁻¹, with the largest move of an atom taken as 0.1 Å, the first-order changes of length include +0.10 Å for As–O (1.84 Å long) and −0.08 Å for Sr–O (2.55 Å long).", "With a least direct gap of only 2.93 eV in r²SCAN, the Raman strengths are rough, and in our test a gap of 1.2 eV gave ZnO the wrong strongest line. They grow fast as a gap narrows, so any error in the gap shows in them, and a laser of 2.33 eV that is near the real gap, or above it, gives other strengths, by resonance."]}, "run_times": {"this_property": ["r²SCAN DFPT Γ-point phonons, permittivity and Born charges with their ground state (9 atoms, 150 k-points, further k-points of its own for the field's response): 33 s on 16 vCPUs (Intel Xeon).", "r²SCAN DFPT Raman tensors and χ⁽²⁾ with their ground state (9 atoms, 5×5×5 k-mesh, further k-points of its own for the field's response): 41 s on 16 vCPUs (Intel Xeon).", "Together these used 20 vCPU-minutes."]}}